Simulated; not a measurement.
{"material": "A free film of anatase (I4₁/amd) TiO2 with (101) faces, 6 layers of cations thick, in a 2×1 cell, at its crystal's own lattice, bare, doped with 1 × (1 Ba for Ti and 1 O vacancy) in the cell", "series": ["A free film of anatase (I4₁/amd) TiO2 with (101) faces, 6 layers of cations thick, in a 2×1 cell, at its crystal's own lattice, bare, doped with 1 × (a dopant's neutral group) in the cell. What changes is the dopant.", "A free film of TiO2, 6 layers of cations thick, with 4 in each, at its crystal's own lattice, doped with 1 × (1 Ba for Ti and 1 O vacancy) in the cell. What changes is the phase and its face."], "method": "Plane-wave PAW DFT in VASP 6.6.1, with static nuclei and a 600 eV cutoff, on a neutral periodic film of Ti23BaO47 with 14 Å of vacuum and a dipole correction. It was cut from the crystal's r²SCAN+rVV10 structure (indexed on a cell of 3.775, 3.775 and 9.530 Å at 90.0°, 90.0° and 90.0°), with a face of 7.549 × 5.462 Å at 69.8°. Energies are on a 1×3 k-mesh that is shifted off Γ. Levels are on a 2×2 one with Γ, which can miss a band's edge, and so are HSE06's energies, as differences from r²SCAN+rVV10's. One-shot HSE06 is HSE06's energy and levels on r²SCAN+rVV10's orbitals, without self-consistency. There is no vibrational energy, substrate or electrode. The cell has 24 cation sites, 4 in each layer, so the dopants aren't dilute. At each depth the learned potential PET-MAD, with an electrostatic term of ours, searched their sites and surroundings, from the undoped film's r²SCAN+rVV10 structure. The dopants stay in the named layers of cations, or for an anion beside them, and anything that only balances their charge may lie about a layer further. The middle is only 2 layers under a face's, so it isn't the bulk. It is both central layers, which dopants may share, so the sign of the vacuum's step there can depend on which the search took. r²SCAN+rVV10 relaxed the lowest few, with every atom free and steps from PET-MAD, and the other functionals' values are single points on the lowest that keeps the phase, or failing that the lowest. For the solution energy the undoped film takes up 1 cation of rock-salt BaO and gives off 1 cation of rutile TiO2. By our own mark, a doped film keeps its phase if the bonds of the half of its cations that lie furthest from the dopants are, as vectors, within 0.16 Å of the undoped film's on average.", "known_errors": ["r²SCAN+rVV10's segregation energies, against 4 estimated from annealed surfaces (Y in ZrO2 and Al2O3, Ca in MgO and Mg in Al2O3): 143% off on average (our mark is 50%), and 3 are too large in size; 4 of 4 have the right sign. This missed our marks. Their trends across dopants, and the solution energies, are unchecked.", "The crystals' ionisation energies in HSE06, one-shot or self-consistent, against 9 from photoemission on oxides and GaN: 7% off on average (our mark is 10%), and 3 are too large in size; the changes between them are 71% off (mark 50%), and 24 of 27 go the right way. This missed our marks.", "A search with twice the effort, from another seed, found a lower form, by over 0.05 eV a cell, in 3 of 35 of the dopants' depths that keep their phase. The largest gain was 1.05 eV a cell, or 70% of their mean solution energy.", "In PBEsol, Quantum ESPRESSO's energies for each area differ from VASP's by 1.1% on average, in 82 of our bare films.", "On average over the 83 of our bare TiO2 films that had both, one-shot HSE06 differs from self-consistent HSE06 by 1.2% in the energy for each area, -0.04 eV (-0.4%) in the ionisation energy and +0.40 eV (+10.1%) in the gap.", "All these functionals put the anatase, brookite and α-PbO₂-type crystals under rutile, but calorimetry has the first two 27 and 7 meV per cation over it (Ranade et al., 2002), so comparisons of TiO2's phases are biased against rutile.", "A dopant's own empty level may be further off. One-shot gaps are wider than self-consistent ones by 10% in TiO2, 32% in CeO2, and within 5% of them in our other compounds that had both.", "A doped film often has several nearly tied forms, and which is lowest can change the vacuum's step by 1 eV, or as much as its whole size."], "doubts": ["Some of these results are doubtful; see the notes after them."], "thickness_at_the_crystal's_density_nm": 2.11, "segregation_energy_eV_per_Ba": {"about": "The film's energy with the dopants there, over that with them in its middle.", "in the top layer": {"r²SCAN+rVV10": -1.687, "r²SCAN": -1.64, "PBEsol": -1.361, "LDA": -1.517, "one-shot HSE06": -1.68, "methods_agree_on_the_sign": "yes"}, "in the second layer": {"r²SCAN+rVV10": -0.474, "r²SCAN": -0.584, "PBEsol": -0.559, "LDA": -0.519, "one-shot HSE06": -0.803, "methods_agree_on_the_sign": "yes"}}, "about_the_edges": "Against the vacuum beside each face. The film's own edges are its last filled and first empty levels, wherever in the film they lie.", "the_undoped_film's_own_edges_eV": {"r²SCAN+rVV10": {"top": {"ionisation_energy": 7.69, "electron_affinity": 5.09}, "bottom": {"ionisation_energy": 7.7, "electron_affinity": 5.1}, "gap": 2.6}, "one-shot HSE06": {"top": {"ionisation_energy": 8.38, "electron_affinity": 4.27}, "bottom": {"ionisation_energy": 8.39, "electron_affinity": 4.28}, "gap": 4.11}}, "about_the_sites": "Coordinations are Hoppe's effective ones, with their weighted bond lengths, and charges are Bader's. A vacancy's place is the undoped film's O site that is left over when the others are paired with the doped film's anions. Those often move so that two or more sites share the vacancy, and another of them, a few Å away, could then as well have been given.", "with_the_dopants": {"in the top layer": {"search": "PET-MAD relaxed 576 starts, of which 0 left the phase, and r²SCAN+rVV10 relaxed 2. Of PET-MAD's starts, 4 came from the forms that like dopants or hosts take. The others ended +0.34 eV from this one.", "r²SCAN+rVV10_change_in_the_bonds_far_from_them_A": 0.01, "that_change_in_each_layer_from_the_top_A": [0.89, 0.12, 0.05, 0.02, 0.01, 0.01], "solution_energy_eV_per_Ba": {"r²SCAN+rVV10": -0.804, "r²SCAN": -0.755, "PBEsol": -0.555, "LDA": -0.556, "one-shot HSE06": -0.639, "methods_agree_on_the_sign": "yes"}, "change_from_the_undoped_film_in_the_top's_vacuum_over_the_bottom's_eV": {"r²SCAN+rVV10": -2.5, "r²SCAN": -2.51, "PBEsol": -2.42, "LDA": -2.43}, "the_film's_own_edges_eV": {"r²SCAN+rVV10": {"top": {"ionisation_energy": 5.17, "electron_affinity": 2.55}, "bottom": {"ionisation_energy": 7.67, "electron_affinity": 5.06}, "gap": 2.62}, "one-shot HSE06": {"top": {"ionisation_energy": 5.86, "electron_affinity": 1.74}, "bottom": {"ionisation_energy": 8.37, "electron_affinity": 4.24}, "gap": 4.12}}, "r²SCAN+rVV10_sites": [{"what": "Ba", "depth_under_the_top_layer_A": -0.95, "coordination": 5.0, "bond_A": 2.679, "bader_charge_e": 1.66}, {"what": "O vacancy", "depth_under_the_top_layer_A": -1.07, "distances_to_those_before_A": [0.26]}]}, "in the second layer": {"search": "PET-MAD relaxed 744 starts, of which 0 left the phase, and r²SCAN+rVV10 relaxed 3. Of PET-MAD's starts, 6 came from the forms that like dopants or hosts take. The others ended +0.00 and +0.06 eV from this one.", "r²SCAN+rVV10_change_in_the_bonds_far_from_them_A": 0.01, "that_change_in_each_layer_from_the_top_A": [0.81, 0.78, 0.07, 0.02, 0.01, 0.01], "solution_energy_eV_per_Ba": {"r²SCAN+rVV10": 0.409, "r²SCAN": 0.302, "PBEsol": 0.246, "LDA": 0.443, "one-shot HSE06": 0.238, "methods_agree_on_the_sign": "yes"}, "change_from_the_undoped_film_in_the_top's_vacuum_over_the_bottom's_eV": {"r²SCAN+rVV10": 0.28, "r²SCAN": 0.29, "PBEsol": 0.27, "LDA": 0.27}, "the_film's_own_edges_eV": {"r²SCAN+rVV10": {"top": {"ionisation_energy": 7.97, "electron_affinity": 5.29}, "bottom": {"ionisation_energy": 7.69, "electron_affinity": 5.01}, "gap": 2.68}, "one-shot HSE06": {"top": {"ionisation_energy": 8.66, "electron_affinity": 4.47}, "bottom": {"ionisation_energy": 8.39, "electron_affinity": 4.19}, "gap": 4.19}}, "r²SCAN+rVV10_sites": [{"what": "Ba", "depth_under_the_top_layer_A": 1.97, "coordination": 8.1, "bond_A": 2.791, "bader_charge_e": 1.65}, {"what": "O vacancy", "depth_under_the_top_layer_A": 1.51, "distances_to_those_before_A": [0.61]}]}, "in the middle": {"search": "PET-MAD relaxed 625 starts, of which 16 left the phase, and r²SCAN+rVV10 relaxed 3. Of PET-MAD's starts, 5 came from the forms that like dopants or hosts take. The others ended +0.12 and +0.32 eV from this one.", "r²SCAN+rVV10_change_in_the_bonds_far_from_them_A": 0.02, "that_change_in_each_layer_from_the_top_A": [0.04, 0.15, 0.92, 0.16, 0.03, 0.01], "solution_energy_eV_per_Ba": {"r²SCAN+rVV10": 0.883, "r²SCAN": 0.885, "PBEsol": 0.806, "LDA": 0.961, "one-shot HSE06": 1.041, "methods_agree_on_the_sign": "yes"}, "change_from_the_undoped_film_in_the_top's_vacuum_over_the_bottom's_eV": {"r²SCAN+rVV10": 0.43, "r²SCAN": 0.43, "PBEsol": 0.39, "LDA": 0.38}, "the_film's_own_edges_eV": {"r²SCAN+rVV10": {"top": {"ionisation_energy": 7.73, "electron_affinity": 5.34}, "bottom": {"ionisation_energy": 7.31, "electron_affinity": 4.92}, "gap": 2.39}, "one-shot HSE06": {"top": {"ionisation_energy": 8.42, "electron_affinity": 4.5}, "bottom": {"ionisation_energy": 8.01, "electron_affinity": 4.08}, "gap": 3.92}}, "r²SCAN+rVV10_sites": [{"what": "Ba", "depth_under_the_top_layer_A": 7.65, "coordination": 8.5, "bond_A": 2.773, "bader_charge_e": 1.63}, {"what": "O vacancy", "depth_under_the_top_layer_A": 7.46, "distances_to_those_before_A": [0.49]}]}}, "r²SCAN+rVV10_structure_with_the_dopants_in_the_top_layer": {"cell_A": [[7.549, 0.0, 0.0], [1.887, 5.125, 0.0], [0.0, 0.0, 34.0]], "fractional_positions": {"O": "0.6709 0.2949 0.7936; 0.5423 0.8816 0.7753; 0.0289 0.9121 0.7744; 0.8601 0.5914 0.7547; 0.3614 0.5665 0.7473; 0.7251 0.1609 0.7216; 0.2128 0.1115 0.7181; 0.6027 0.6154 0.6896; 0.0977 0.6293 0.6871; 0.4541 0.1928 0.6630; 0.9540 0.1906 0.6607; 0.7751 0.9043 0.6437; 0.2763 0.9058 0.6435; 0.6321 0.4737 0.6193; 0.1316 0.4736 0.6180; 0.5287 0.8950 0.5845; 0.0279 0.8968 0.5830; 0.3861 0.4638 0.5585; 0.8846 0.4647 0.5580; 0.7074 0.1771 0.5411; 0.2071 0.1776 0.5408; 0.5647 0.7460 0.5153; 0.0647 0.7463 0.5146; 0.4595 0.1703 0.4811; 0.9586 0.1715 0.4807; 0.3167 0.7409 0.4548; 0.8160 0.7412 0.4546; 0.6387 0.4521 0.4381; 0.1385 0.4523 0.4379; 0.4955 0.0245 0.4118; 0.9954 0.0250 0.4115; 0.3891 0.4513 0.3783; 0.8887 0.4520 0.3781; 0.2456 0.0251 0.3515; 0.7454 0.0252 0.3514; 0.5684 0.7338 0.3353; 0.0683 0.7339 0.3352; 0.4235 0.3132 0.3082; 0.9235 0.3134 0.3081; 0.3141 0.7514 0.2762; 0.8139 0.7517 0.2761; 0.1726 0.3172 0.2478; 0.6726 0.3172 0.2477; 0.4934 0.0341 0.2255; 0.9934 0.0341 0.2255; 0.3464 0.6220 0.2065; 0.8465 0.6219 0.2064", "Ba": "0.2041 0.2896 0.7864", "Ti": "0.7560 0.9776 0.7664; 0.6348 0.5382 0.7531; 0.1626 0.8139 0.7284; 0.1869 0.2655 0.6665; 0.6845 0.2720 0.6664; 0.5462 0.8243 0.6429; 0.0388 0.8352 0.6372; 0.6159 0.5418 0.5625; 0.1185 0.5335 0.5615; 0.4780 0.0999 0.5382; 0.9735 0.1060 0.5360; 0.5477 0.8151 0.4585; 0.0489 0.8116 0.4581; 0.4085 0.3752 0.4350; 0.9065 0.3777 0.4342; 0.4774 0.0976 0.3543; 0.9778 0.0964 0.3542; 0.3385 0.6542 0.3329; 0.8378 0.6550 0.3326; 0.4039 0.3921 0.2481; 0.9039 0.3918 0.2481; 0.2685 0.9341 0.2319; 0.7683 0.9341 0.2317"}}, "notes_on_the_results": {"doubts": ["PET-MAD hasn't shown that the film with the dopants in the middle returns to its phase with the host's own atoms put back, so its values may include a lasting rearrangement of the host."]}, "run_times": ["a crystal's r²SCAN+rVV10 relaxation in VASP, with steps from PET-MAD, 3 runs (2 to 6 atoms): 82 to 370 s each on 8 vCPUs (AMD EPYC, Intel Xeon).", "a search of the faces with the learned potential PET-MAD, 4 runs (36 to 72 atoms): 168 to 471 s each on 16 vCPUs (AMD EPYC, Intel Xeon).", "a film's r²SCAN+rVV10 relaxation in VASP, with steps from PET-MAD (36 atoms): 1,035 s on 16 vCPUs (AMD EPYC).", "a film's r²SCAN+rVV10 relaxation in VASP, with steps from PET-MAD, 10 runs (71 to 72 atoms): 998 to 5,184 s each on 32 vCPUs (AMD EPYC, Intel Xeon).", "a search of the dopants' sites with the learned potential PET-MAD, 12 runs (71 atoms): 248 to 1,595 s each on 32 vCPUs (AMD EPYC, Intel Xeon).", "a search of the dopants' sites with the learned potential PET-MAD, 4 runs (71 atoms): 75 to 116 s each on 8 vCPUs (AMD EPYC, Intel Xeon).", "a film's single points in VASP, in r²SCAN+rVV10, r²SCAN, PBEsol and the LDA, with Bader's charges by critic2, 4 runs (71 to 72 atoms): 1,614 to 2,535 s each on 32 vCPUs (AMD EPYC).", "a film's one-shot HSE06 single point in VASP, after one in r²SCAN+rVV10, 3 runs (71 atoms): 2,186 to 2,451 s each on 16 vCPUs (AMD EPYC).", "a film's one-shot HSE06 single point in VASP, after one in r²SCAN+rVV10 (72 atoms): 1,336 s on 32 vCPUs (AMD EPYC).", "a crystal's single points in VASP, in r²SCAN+rVV10, r²SCAN, PBEsol and the LDA, with Bader's charges by critic2, 3 runs (2 to 12 atoms): 107 to 192 s each on 8 vCPUs (AMD EPYC).", "a crystal's one-shot HSE06 single point in VASP, after one in r²SCAN+rVV10, 3 runs (2 to 12 atoms): 40 to 351 s each on 8 vCPUs (AMD EPYC, Intel Xeon)."]}